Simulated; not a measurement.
{"formula": "Sr2Pt3AgBi4", "space_group": "P-4m2", "property": "electric field gradients and quadrupole couplings", "method": {"name": "r²SCAN+rVV10", "program": "dft", "known_error": "These runs use's own PAW data, which differ from the ground state's."}, "notes": ["Spin–orbit coupling is left out, which can move the gradients at and beside Pt and Bi. In our tests it moved some heavy elements' by next to nothing, and Bi's in Bi₂Se₃ by over half."], "caution": "Some of these results are doubtful; see the notes after them.", "values": {"sites": {"Sr": {"Vzz_1e21_V_per_m2": -1.1, "asymmetry": 0.95, "isotope": "87Sr", "quadrupole_coupling_size_MHz": 8.11, "highest_NQR_line_MHz": 1.25}, "Pt1": {"Vzz_1e21_V_per_m2": -3.26, "asymmetry": 0.0}, "Pt2": {"Vzz_1e21_V_per_m2": -5.54, "asymmetry": 0.05}, "Ag": {"Vzz_1e21_V_per_m2": -1.26, "asymmetry": 0.0}, "Bi1": {"Vzz_1e21_V_per_m2": -22.7, "asymmetry": 0.0, "Vzz_axis": "along c", "isotope": "209Bi", "quadrupole_coupling_size_MHz": 232, "highest_NQR_line_MHz": 38.6}, "Bi2": {"Vzz_1e21_V_per_m2": -21.7, "asymmetry": 0.0, "Vzz_axis": "along c", "isotope": "209Bi", "quadrupole_coupling_size_MHz": 221, "highest_NQR_line_MHz": 36.8}, "Bi3": {"Vzz_1e21_V_per_m2": -9.78, "asymmetry": 0.22, "Vzz_axis": "at right angles to c", "isotope": "209Bi", "quadrupole_coupling_size_MHz": 99.7, "highest_NQR_line_MHz": 16.6}}}, "structure": {"cell": {"a": 4.81, "c": 11.117}, "sites": [["Sr", "2g", 0, 0.5, 0.2392], ["Pt", "1a", 0, 0, 0], ["Pt", "2g", 0, 0.5, 0.625], ["Ag", "1b", 0.5, 0.5, 0], ["Bi", "1c", 0.5, 0.5, 0.5], ["Bi", "1d", 0, 0, 0.5], ["Bi", "2g", 0, 0.5, 0.8666]], "relaxed_in": "r²SCAN+rVV10", "starting_structure": "a calculated one from the Alexandria database"}, "ground_state": {"method": "r²SCAN+rVV10", "program": "dft", "energy_above_hull_meV_per_atom": 52, "magnetic_order": "none"}, "notes_on_the_results": {"notes": ["The gradients are for atoms at rest. Vzz is the tensor's principal value of largest size. A coupling is the size of eQVzz/h, for the isotope's tabulated quadrupole moment Q (Stone, IAEA, INDC(NDS)-0833, 2021, and for Bi arXiv:2503.19488). A site's number counts its element's sites in the structure's order.", "By Löwdin's projections in the DFT code, Bi1's p orbital along the axis of Vzz holds 1.19 electrons, and the two across it 1.02 each on average; Bi2's p orbital along the axis of Vzz holds 1.19 electrons, and the two across it 1.03 each on average; Bi3's p orbital along the axis of Vzz holds 1.26 electrons, and the two across it 1.16 each on average. These counts move charge from anions to cations, so they compare only between sites with like neighbours, and to about 0.03 electron. In our tests an imbalance of under 0.2 electron followed the gradient poorly.", "The gradient at Pt1 and Pt2 is what is left of large parts that cancel.", "At Sr, Pt1, Pt2 and Ag, a coarser mesh of k-points may change the gradient by up to a quarter, or by 0.04 × 10²¹ V/m² where it is small.", "We haven't compared a gradient at Pt1 and Pt2 with measurement, so the known error doesn't cover it.", "Where the asymmetry is near 1, Vzz's sign and axis say little."]}, "run_times": {"this_property": ["r²SCAN+rVV10 single point with electric field gradients (10 atoms, 1,440 k-points): 3.0 min on 4 vCPUs (Intel Xeon).", "r²SCAN+rVV10 single point with electric field gradients on a coarser k-mesh as a check (10 atoms, 726 k-points): 2.3 min on 4 vCPUs (Intel Xeon).", "r²SCAN+rVV10 single point (10 atoms, 384 k-points): 59 s on 4 vCPUs (AMD EPYC).", "Together these used 25 vCPU-minutes."]}}